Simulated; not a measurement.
{"formula": "V2Se3S", "space_group": "P-6m2", "property": "Bader charges", "method": {"name": "r²SCAN+rVV10, with Bader's analysis of the density", "program": "our DFT code", "known_error": "In our tests on over 100 crystals, our DFT code's and VASP's mean charges of an element differed by 0.01 e in the median, and by about 0.3 e at most, in perchlorates, where our DFT code's match a calculation with all the electrons."}, "notes": ["Sites are numbered by element in the order of the structure's list, and are given only where an element's atoms differ by 0.05 e or more.", "A Bader charge is not an oxidation state: in a salt it's usually smaller, and in an alloy it also counts how the atoms share the space.", "Our own script averages the atoms' charges, and gives any maximum of the density on a bond between two like atoms of a non-metal or metalloid to those atoms.", "Electrons between the atoms, as in an electride, count as an atom's unless the density has a maximum there.", "The remaining notes are on the crystal's structure and ground state.", "r²SCAN+rVV10 can give a metal moments that are too large, or that the real one lacks, and can choose the wrong order."], "caution": "The crystal's structure or ground state is in some doubt; see the notes after the results.", "structure": {"cell": {"a": 3.295, "c": 25.325}, "sites": [["V", "1a", 0, 0, 0], ["V", "1b", 0, 0, 0.5], ["V", "2h", "1/3", "2/3", 0.2452], ["Se", "2g", 0, 0, 0.1824], ["Se", "2g", 0, 0, 0.3081], ["Se", "2h", "1/3", "2/3", 0.4371], ["S", "2h", "1/3", "2/3", 0.0574]], "relaxed_in": "r²SCAN+rVV10", "starting_structure": "a calculated one from the Alexandria database"}, "values": {"mean_charges_e": {"V": 1.4, "Se": -0.67, "S": -0.79}, "charges_of_unlike_sites_e": {"V1": 1.54, "V2": 1.35, "V3": 1.35}, "mean_basin_volumes_Å3": {"V": 9.6, "Se": 25.4, "S": 23.6}}, "ground_state": {"method": "r²SCAN+rVV10", "program": "our DFT code", "energy_above_hull_meV_per_atom": 32, "magnetic_order": "ferrimagnetic", "kind_of_order_is_decided_in_this_method": false}, "notes_on_the_results": {"notes": ["The remaining notes are on the crystal's structure and ground state.", "The magnetic order is undecided, since the lowest states are too close to rank with confidence. Its opposed V moments are equal, as in an antiferromagnet, and it counts as ferrimagnetic only because no symmetry relates their sites.", "The V ions lie on a symmetry axis and, by a rough count from the net moment, may have their d level partly filled, and no run started from a Jahn–Teller distortion that alternates from ion to ion. So r²SCAN+rVV10 could have missed a gap that needs such a distortion, or an order of the orbitals or charges.", "The ground state's bands, in r²SCAN+rVV10, touch or overlap only slightly, and that functional can close a real gap."]}, "run_times": {"this_property": ["Our DFT code, r²SCAN+rVV10 single point with Bader charges (12 atoms, 450 k-points, spin-polarised): 53 s on 16 vCPUs (AMD EPYC)."]}}